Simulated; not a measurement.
{"formula": "AgCuFeO4", "space_group": "C2/m", "property": "electric field gradients and quadrupole couplings", "method": {"name": "r²SCAN+U (U = 3 eV on Cu and 2.5 eV on Fe)", "program": "dft", "known_error": "In our tests on 74 crystals, none a known magnet or with a U, 83 quadrupole couplings lay typically 10% from the measured ones, but small ones can be far off, and in four salts with nearly degenerate d orbitals Fe's Mössbauer splittings were mostly 1.6 to 3 times too large."}, "notes": ["The gradients are for atoms at rest. Vzz is the tensor's principal value of largest size. A coupling is the size of eQVzz/h, for the isotope's tabulated quadrupole moment Q (Stone, IAEA, INDC(NDS)-0833, 2021). A site's number counts its element's sites in the structure's order.", "The gradients are those of the magnetic state, whose order, uneven filling of the orbitals or slight distortion can give a site a gradient or an asymmetry that the structure's symmetry forbids. Where it makes a site's atoms differ, the largest is given. An NQR line leaves out the hyperfine field of that order, which would split it.", "The remaining notes are on the crystal's structure and ground state.", "In our tests on oxides, the gap in r²SCAN with a U missed measured ones by 0.5 eV on average, and was about as often too wide as too narrow.", "r²SCAN+U can choose the wrong magnetic order, or give one to a crystal that really has none."], "caution": "The crystal's structure or ground state is in some doubt; see the notes after the results.", "values": {"sites": {"Ag": {"Vzz_1e21_V_per_m2": 4.59, "asymmetry": 0.56}, "Cu1": {"Vzz_1e21_V_per_m2": -14.7, "asymmetry": 0.34, "Vzz_axis": "at 90° to its shortest bond (to O)", "isotope": "63Cu", "quadrupole_coupling_size_MHz": 78.0, "highest_NQR_line_MHz": 39.7}, "Cu2": {"Vzz_1e21_V_per_m2": -11.8, "asymmetry": 0.47, "Vzz_axis": "at 89° to its shortest bond (to O)", "isotope": "63Cu", "quadrupole_coupling_size_MHz": 62.8, "highest_NQR_line_MHz": 32.5}, "Fe": {"Vzz_1e21_V_per_m2": -6.62, "asymmetry": 0.75}, "O1": {"Vzz_1e21_V_per_m2": -5.25, "asymmetry": 0.12, "isotope": "17O", "quadrupole_coupling_size_MHz": 3.25, "highest_NQR_line_MHz": 0.971}, "O2": {"Vzz_1e21_V_per_m2": -7.09, "asymmetry": 0.3, "isotope": "17O", "quadrupole_coupling_size_MHz": 4.39, "highest_NQR_line_MHz": 1.29}, "O3": {"Vzz_1e21_V_per_m2": -7.13, "asymmetry": 0.07, "isotope": "17O", "quadrupole_coupling_size_MHz": 4.41, "highest_NQR_line_MHz": 1.32}}}, "structure": {"cell": {"a": 11.459, "b": 5.741, "c": 5.52, "beta": 115.61}, "sites": [["Ag", "4i", 0.4017, 0, 0.6165], ["Cu", "2a", 0, 0, 0], ["Cu", "2c", 0, 0, 0.5], ["Fe", "4e", 0.25, 0.25, 0], ["O", "4i", 0.2444, 0, 0.2155], ["O", "4i", 0.264, 0, 0.7963], ["O", "8j", 0.0395, 0.2082, 0.7851]], "relaxed_in": "r²SCAN+U (U = 3 eV on Cu and 2.5 eV on Fe)", "starting_structure": "a calculated one, made by putting other elements into a structure from the Materials Project or the Crystallography Open Database and relaxing it with the learned potential PET-OMat"}, "ground_state": {"method": "r²SCAN+U", "program": "dft", "energy_above_hull_meV_per_atom": 115, "magnetic_order": "antiferromagnetic"}, "notes_on_the_results": {"notes": ["By Löwdin's projections, Cu1's d orbitals hold 9.23 electrons, and dxy + dx²−y² − (dxz + dyz)/2 − dz² is −0.66, with z along the axis of Vzz; Cu2's d orbitals hold 9.25 electrons, and dxy + dx²−y² − (dxz + dyz)/2 − dz² is −0.65, with z along the axis of Vzz. These counts move charge from anions to cations, so they compare only between sites with like neighbours, and to about 0.03 electron. A positive imbalance makes Vzz more positive, but uneven p orbitals, which aren't counted, often outweigh it.", "The remaining notes are on the crystal's structure and ground state.", "The crystal's relaxation began in space group Imma with 14 atoms in the primitive cell, and didn't keep that symmetry.", "The electrons with a U may settle in several states, and this is the lowest that a search found in this cell."]}, "run_times": {"this_property": ["r²SCAN+U single point with electric field gradients (28 atoms, 128 k-points, spin-polarised): 57 s on 16 vCPUs (AMD EPYC).", "r²SCAN+U single point (28 atoms, 128 k-points, spin-polarised): 74 s on 16 vCPUs (AMD EPYC).", "Together these used 35 vCPU-minutes."]}}